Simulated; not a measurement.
{"material": "R32 Ni₃S₂(21-31) on P4/nmm InBi(102)", "family": "joints between two conductors", "design": {"substrate": "InBi", "film": "Ni3S2", "fit": 1}, "method": "One abrupt interface between two stoichiometric slabs in vacuum, at 0 K, with the film strained to the substrate. Each crystal was relaxed beforehand in r²SCAN+rVV10 in VASP. The learned potential PET-MAD ranked its faces and endings, and with D3 chose the arrangement, and but for a ferromagnet set the film's thinning and inner displacements and each slab's far face, which DFT holds as they are. r²SCAN+rVV10 in our DFT code (PAW, 480 eV, dipole correction) relaxed up to 6 Å on each side of the interface, and the same atoms of each slab alone, for up to three pairs of endings. The values are those of the pair with the highest work of separation less what its two cuts cost in the potential.", "check_against_measurements": {"summary": "The works were compared with published values for 30 pairs. The 6 pairs of solid elements, whose values rest on estimated surface energies, were 0.27 J/m² off (root mean square), but the 24 of a metal on a carbide, nitride or boride, mostly measured as liquid drops and then raised by 28% (the median by which the solid metals' calculated surface energies exceed their liquids' measured surface tensions), were 1.3 J/m² too high on average, and their differences hardly beat predicting none (1.15 against 1.26 J/m²). The work functions of 41 faces, nearly all of elements, were 0.31 eV off, and 0.11 eV too low on average. Works between other compounds, and the distance, are unchecked. About a fifth of the library was added after this comparison: most of its magnets, ordered alloys and semimetals, every crystal of over 24 atoms, and those with Pr, Nd or a noble gas.", "properties": {"work of separation": {"bar": "missed, with an error in a change of 1.18 J/m², against a bar of 0.45 and 1.44 for predicting no change", "least_change_taken_as_resolved": "1.45 J/m²"}, "contact potential": {"bar": "missed, with an error in a change of 0.41 eV, against a bar of 0.30 and 0.82 for predicting no change", "least_change_taken_as_resolved": "0.45 eV"}}}, "warnings": ["Nothing tests whether the two crystals would react, or whether this interface could be grown. Other faces, endings or oxygen contents can give very different values."], "caution": "Some of these results are doubtful; see the notes after them.", "substrate": {"formula": "InBi", "space_group": "P4/nmm", "lattice_lengths_A": [4.867, 4.867, 5.165], "face": "(102)", "cells_in_the_ending": 1, "outer_planes_before_relaxing": "Bi, In at 0.5 Å, In at 1.7 Å, Bi₂ at 2.2 Å", "bare_work_function_eV": 4.21}, "film": {"formula": "Ni3S2", "space_group": "R32", "lattice_lengths_A": [5.659, 5.659, 7.032], "face": "(21-31)", "cells_in_the_ending": 1, "outer_planes_before_relaxing": "S, Ni₂S at 0.9 Å, Ni at 1.4 Å, S at 1.8 Å", "bare_work_function_eV": 5.31}, "fit": "3 cells of Ni₃S₂(21-31) on 2 of InBi(102), with [2-312] along [010], in 107.3 Å² and 153 atoms; the film is strained by −0.1% and −1.4% in the plane and +0.8% along its normal", "values": {"work_of_separation_J_per_m2": 0.65, "shortest_distance_across_A": 2.55, "contact_potential_eV": 1.1}, "standard_errors": {}, "definitions": {"work_of_separation_J_per_m2": "The energy to part the interface into two relaxed slabs, with the film still strained.", "shortest_distance_across_A": "The shortest distance between an atom of the substrate and one of the film.", "contact_potential_eV": "The film's work function less the substrate's, on the bare faces that join."}, "search": ["the learned potential PET-MAD, with D3's dispersion, relaxed 32 placings, and has a work of separation of 0.71 J/m² for this one", "InBi ends, before relaxing and in one cell of its face, in Bi, In at 0.5 Å, In at 1.7 Å, Bi₂ at 2.2 Å", "Ni₃S₂ ends, before relaxing and in one cell of its face, in S, Ni₂S at 0.9 Å, Ni at 1.4 Å, S at 1.8 Å"], "other_endings": [], "bonding": "shortest distance across 2.55 Å (Ni–In, the film's atom first); contacts within 1.17 times their covalent radii and 0.7 Å of both atoms' shortest: Ni–In 4.7 per nm² at 2.55–2.83 Å, Ni–Bi 1.9 per nm² at 2.56–2.67 Å, S–In 3.7 per nm² at 2.58–2.82 Å", "structure": {"cell_A": [[-9.735, 0.0, 0.0], [-4.867, -11.02, 0.0], [0.0, 0.0, 40.32]], "symbols": "Bi In In Bi Bi In In Bi Bi In In Bi Bi In In Bi Bi In In Bi Bi In In Bi Bi In In Bi Bi In In Bi Bi In In Bi Bi In In Bi Bi In In Bi Bi In In Bi Ni Ni S Ni S Ni Ni S Ni S Ni Ni S Ni S Ni Ni S Ni S Ni Ni S Ni S Ni Ni S Ni S Ni Ni S Ni S Ni Ni S Ni S Ni Ni S Ni S Ni Ni S Ni S Ni Ni S Ni S Ni Ni S Ni S Ni Ni S Ni S Ni Ni S Ni S Ni Ni S Ni S Ni Ni S Ni S Ni Ni S Ni S Ni Ni S Ni S Ni Ni S Ni S Ni Ni S Ni S Ni Ni S Ni S", "substrate_atoms": 48, "positions_from_the_learned_potential_A": [[-7.31, -9.56, 6.99], [-7.3, -1.48, 7.61], [-9.74, -10.37, 8.6], [-9.74, -2.37, 9.07], [-7.32, -5.27, 9.16], [-7.3, -8.25, 9.74], [-9.75, -6.15, 10.77], [-9.73, -9.19, 11.39], [-7.3, -1.04, 11.32], [-7.3, -4.05, 11.93], [-9.73, -1.88, 13.03], [-9.73, -4.92, 13.57], [-7.3, -7.71, 13.64], [-7.3, -10.75, 14.17], [-9.74, -8.61, 15.27], [-9.68, -0.54, 15.95], [-7.61, -3.42, 15.91], [-7.34, -6.48, 16.46], [-9.34, -4.5, 18.34], [-9.68, -7.58, 18.13], [-7.93, -10.34, 18.3], [-7.01, -1.91, 18.63], [-4.82, -0.29, 20.49], [-1.69, -2.3, 18.46], [-12.18, -9.56, 6.99], [-2.44, -1.48, 7.61], [-4.87, -10.37, 8.6], [-4.87, -2.37, 9.07], [-2.45, -5.27, 9.16], [-12.17, -8.25, 9.74], [-4.88, -6.15, 10.77], [-4.86, -9.19, 11.39], [-2.44, -1.04, 11.32], [-2.43, -4.05, 11.93], [-4.87, -1.88, 13.03], [-4.87, -4.92, 13.57], [-12.17, -7.71, 13.64], [-12.17, -10.75, 14.17], [-4.86, -8.47, 15.4], [-4.86, -0.67, 15.85], [-2.43, -3.36, 15.72], [-12.0, -6.36, 16.47], [-4.93, -4.12, 17.12], [-4.79, -7.05, 18.19], [-12.44, -10.11, 17.91], [-3.77, -3.57, 20.23], [-5.25, -9.97, 19.42], [-6.69, -4.89, 19.92], [-7.87, -1.98, 32.67], [-7.28, -4.43, 32.66], [-9.19, -3.59, 33.33], [-5.56, -6.07, 31.7], [-5.91, -2.92, 32.06], [-2.12, -4.47, 31.4], [-9.72, -3.24, 31.19], [-3.61, -5.98, 31.01], [-8.27, -5.11, 30.56], [-8.66, -1.65, 30.03], [-5.25, -3.14, 29.66], [-4.81, -5.48, 29.21], [-6.82, -4.56, 29.08], [-12.92, -7.27, 29.16], [-3.62, -3.82, 28.26], [-8.5, -1.65, 27.82], [-8.05, -4.02, 27.36], [-10.1, -3.12, 27.35], [-6.46, -5.86, 27.33], [-6.87, -2.38, 26.47], [-3.61, -3.87, 26.02], [-3.16, -6.24, 25.55], [-5.21, -5.35, 25.55], [-9.7, -4.42, 25.53], [-11.73, -4.59, 24.64], [-6.88, -2.43, 24.22], [-6.43, -4.82, 23.77], [-8.47, -3.93, 23.78], [-4.78, -6.63, 23.68], [-5.26, -3.13, 22.94], [-2.05, -4.61, 22.25], [-9.61, -3.38, 21.91], [-3.57, -6.16, 21.88], [-8.1, -5.32, 22.01], [-8.25, -1.79, 21.1], [-11.12, -9.33, 32.67], [-5.66, -0.76, 32.66], [-12.44, -10.94, 33.33], [-3.93, -2.4, 31.7], [-9.16, -10.27, 32.06], [-0.5, -0.8, 31.4], [-12.96, -10.58, 31.19], [-1.99, -2.31, 31.01], [-6.64, -1.44, 30.56], [-11.91, -8.99, 30.03], [-8.5, -10.48, 29.66], [-3.18, -1.8, 29.21], [-5.2, -0.89, 29.08], [-11.3, -3.6, 29.16], [-1.99, -0.15, 28.26], [-11.74, -9.0, 27.82], [-6.43, -0.35, 27.36], [-13.35, -10.47, 27.35], [-4.83, -2.19, 27.33], [-10.1, -9.72, 26.48], [-1.99, -0.19, 26.01], [-1.55, -2.57, 25.57], [-3.6, -1.68, 25.54], [-8.07, -0.74, 25.55], [-10.09, -0.92, 24.67], [-10.1, -9.8, 24.3], [-4.83, -1.12, 23.68], [-6.84, -0.22, 23.84], [-3.18, -2.95, 23.73], [-8.46, -10.48, 22.88], [-9.96, -1.0, 22.4], [-12.7, -10.78, 21.93], [-1.88, -2.4, 22.02], [-6.04, -2.5, 21.01], [-11.65, -9.05, 20.95], [-9.49, -5.66, 32.67], [-8.9, -8.1, 32.66], [-10.82, -7.27, 33.33], [-7.18, -9.75, 31.7], [-7.53, -6.59, 32.06], [-3.75, -8.15, 31.4], [-11.34, -6.91, 31.19], [-5.24, -9.65, 31.01], [-9.89, -8.78, 30.56], [-10.28, -5.32, 30.03], [-6.87, -6.81, 29.66], [-6.43, -9.15, 29.21], [-8.44, -8.23, 29.08], [-14.54, -10.94, 29.16], [-5.24, -7.49, 28.26], [-10.12, -5.32, 27.82], [-9.67, -7.69, 27.36], [-11.72, -6.8, 27.35], [-8.08, -9.54, 27.33], [-8.48, -6.05, 26.48], [-5.23, -7.54, 26.01], [-4.79, -9.91, 25.56], [-6.83, -9.03, 25.54], [-11.31, -8.08, 25.53], [-13.33, -8.26, 24.64], [-8.49, -6.13, 24.28], [-8.05, -8.48, 23.75], [-10.09, -7.59, 23.73], [-6.4, -10.32, 23.7], [-6.86, -6.83, 22.91], [-13.25, -8.35, 22.34], [-11.25, -7.02, 21.86], [-5.05, -9.86, 21.99], [-9.79, -9.01, 21.99], [-10.05, -5.36, 21.03]], "relaxed_positions_A": [[-7.31, -9.56, 6.99], [-7.3, -1.48, 7.61], [-9.74, -10.37, 8.6], [-9.74, -2.37, 9.07], [-7.32, -5.27, 9.16], [-7.3, -8.25, 9.74], [-9.75, -6.15, 10.77], [-9.73, -9.19, 11.39], [-7.3, -1.04, 11.32], [-7.3, -4.05, 11.93], [-9.73, -1.88, 13.03], [-9.73, -4.92, 13.57], [-7.3, -7.71, 13.64], [-7.3, -10.75, 14.17], [-9.73, -8.61, 15.29], [-9.7, -0.51, 15.92], [-7.64, -3.38, 15.92], [-7.39, -6.46, 16.42], [-9.29, -4.5, 18.38], [-9.67, -7.53, 18.16], [-7.91, -10.42, 18.37], [-7.07, -1.91, 18.68], [-4.86, -0.27, 20.55], [-1.68, -2.33, 18.45], [-12.18, -9.56, 6.99], [-2.44, -1.48, 7.61], [-4.87, -10.37, 8.6], [-4.87, -2.37, 9.07], [-2.45, -5.27, 9.16], [-12.17, -8.25, 9.74], [-4.88, -6.15, 10.77], [-4.86, -9.19, 11.39], [-2.44, -1.04, 11.32], [-2.43, -4.05, 11.93], [-4.87, -1.88, 13.03], [-4.87, -4.92, 13.57], [-12.17, -7.71, 13.64], [-12.17, -10.75, 14.17], [-4.85, -8.45, 15.43], [-4.89, -0.63, 15.85], [-2.39, -3.37, 15.72], [-11.94, -6.33, 16.46], [-4.94, -4.12, 16.99], [-4.81, -6.93, 18.19], [-12.47, -10.09, 17.94], [-3.73, -3.52, 20.28], [-5.26, -9.84, 19.46], [-6.72, -4.87, 19.99], [-7.85, -1.99, 32.72], [-7.26, -4.44, 32.71], [-9.17, -3.6, 33.38], [-5.54, -6.08, 31.75], [-5.89, -2.93, 32.11], [-2.1, -4.48, 31.45], [-9.7, -3.24, 31.24], [-3.59, -5.99, 31.06], [-8.25, -5.12, 30.61], [-8.64, -1.66, 30.08], [-5.23, -3.14, 29.71], [-4.79, -5.49, 29.26], [-6.8, -4.57, 29.13], [-12.9, -7.28, 29.21], [-3.6, -3.83, 28.31], [-8.48, -1.66, 27.87], [-8.03, -4.03, 27.41], [-10.08, -3.13, 27.4], [-6.44, -5.87, 27.38], [-6.85, -2.38, 26.52], [-3.61, -3.88, 26.07], [-3.16, -6.25, 25.6], [-5.2, -5.36, 25.58], [-9.69, -4.42, 25.58], [-11.72, -4.61, 24.68], [-6.86, -2.42, 24.28], [-6.43, -4.81, 23.81], [-8.46, -3.91, 23.83], [-4.78, -6.63, 23.73], [-5.26, -3.11, 22.98], [-2.06, -4.6, 22.29], [-9.62, -3.36, 21.97], [-3.57, -6.17, 21.92], [-8.14, -5.32, 22.08], [-8.24, -1.78, 21.17], [-11.1, -9.34, 32.72], [-5.64, -0.76, 32.71], [-12.42, -10.95, 33.38], [-3.92, -2.41, 31.75], [-9.14, -10.27, 32.11], [-0.48, -0.81, 31.45], [-12.94, -10.59, 31.24], [-1.97, -2.32, 31.06], [-6.63, -1.45, 30.61], [-11.89, -9.0, 30.08], [-8.48, -10.49, 29.71], [-3.17, -1.81, 29.26], [-5.18, -0.9, 29.13], [-11.28, -3.61, 29.21], [-1.97, -0.16, 28.31], [-11.72, -9.0, 27.87], [-6.41, -0.35, 27.41], [-13.33, -10.48, 27.4], [-4.81, -2.2, 27.38], [-10.09, -9.72, 26.52], [-1.98, -0.21, 26.07], [-1.54, -2.58, 25.63], [-3.58, -1.69, 25.59], [-8.05, -0.74, 25.59], [-10.08, -0.93, 24.72], [-10.11, -9.79, 24.32], [-4.81, -1.12, 23.77], [-6.83, -0.23, 23.85], [-3.18, -2.96, 23.79], [-8.46, -10.48, 22.94], [-9.99, -0.99, 22.44], [-12.76, -10.76, 21.97], [-1.89, -2.4, 22.08], [-6.0, -2.51, 21.02], [-11.67, -9.03, 21.02], [-9.48, -5.67, 32.72], [-8.89, -8.11, 32.71], [-10.8, -7.28, 33.38], [-7.16, -9.75, 31.75], [-7.51, -6.6, 32.11], [-3.73, -8.15, 31.45], [-11.32, -6.92, 31.24], [-5.22, -9.66, 31.06], [-9.87, -8.79, 30.61], [-10.26, -5.33, 30.08], [-6.85, -6.82, 29.71], [-6.41, -9.16, 29.26], [-8.43, -8.24, 29.13], [-14.52, -10.95, 29.21], [-5.22, -7.5, 28.31], [-10.1, -5.33, 27.87], [-9.65, -7.7, 27.41], [-11.7, -6.81, 27.4], [-8.06, -9.55, 27.38], [-8.47, -6.06, 26.53], [-5.23, -7.55, 26.05], [-4.77, -9.92, 25.61], [-6.82, -9.03, 25.58], [-11.3, -8.09, 25.57], [-13.33, -8.26, 24.68], [-8.47, -6.13, 24.34], [-8.04, -8.48, 23.78], [-10.07, -7.58, 23.78], [-6.4, -10.33, 23.76], [-6.87, -6.82, 22.92], [-13.27, -8.33, 22.4], [-11.25, -7.02, 21.93], [-5.08, -9.85, 22.03], [-9.77, -9.01, 22.0], [-10.08, -5.35, 21.09]], "largest_force_eV_per_A": 0.036}, "notes_on_the_results": {"known_limit": "The crystals have begun to react or mix, which the values include, where atoms have lost at least half of their shortest bonds to their own crystal and are bonded to the other: 1 In of InBi (from In to Ni) and 1 Ni of Ni₃S₂ (from Ni to In).", "warnings": ["The interface has rearranged, moving an atom of Bi in InBi by 2.7 Å and an atom of Ni in Ni₃S₂ by 1.4 Å. The work includes that, and another search could end elsewhere."]}, "run_times": ["structure search with the learned potential PET-MAD and D3 (153 atoms): 341 s on 16 vCPUs (AMD EPYC).", "r²SCAN+rVV10 relaxation of a slab in our DFT code, 3 runs (48 to 153 atoms): 57 to 370 s each on 16 vCPUs (AMD EPYC).", "r²SCAN+rVV10 single point of a slab in our DFT code (153 atoms): 374 s on 60 vCPUs (AMD EPYC).", "r²SCAN+rVV10 single point of a slab in our DFT code, 2 runs (48 to 105 atoms): 51 to 204 s each on 16 vCPUs (AMD EPYC, Intel Xeon)."]}